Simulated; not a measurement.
{"formula": "Gd2Hf2O7", "space_group": "Fd-3m", "property": "Raman spectrum", "method": {"name": "harmonic modes at Γ, from force constants by displacements in r²SCAN, and Raman tensors by perturbation theory in PBEsol, with Placzek's formula for a powder's areas at 532 nm and 300 K, off resonance", "program": "The DFT code, with our own scripts for the modes, their symmetries and their areas", "known_error": "In our tests on 11 magnets with a gap, ten of them with a U, half of 62 measured Raman lines were met within 1.2%, and nine in ten within 3.8%."}, "notes": ["Strongest means of largest area. Widths aren't calculated, and a narrow line may stand taller.", "At third order the DFT code takes a magnet only in a GGA without a U, whose gap is usually far too narrow, and the response may then be several times too large. So the lines' areas, the permittivity and any longitudinal frequency are unsettled, and nothing that rests on them counts as a value.", "Only a few kinds of bond are examined in naming a mode's motion, so it may also stretch others.", "The magnetic order has less symmetry than the atoms, and the modes are averaged over its domains, so any splitting that it causes is left out.", "Scattering by magnons is left out.", "The values leave out spin–orbit coupling.", "The remaining notes are on the crystal's structure and ground state.", "The gap in r²SCAN is typically 20 to 30% too narrow, by our tests.", "r²SCAN can choose the wrong magnetic order, or give one to a crystal that really has none."], "caution": "Some of these results are doubtful; see the notes after them.", "structure": {"origin_choice": 2, "cell": {"a": 10.536}, "sites": [["Gd", "16c", 0, 0, 0], ["Hf", "16d", 0.5, 0.5, 0.5], ["O", "8a", 0.125, 0.125, 0.125], ["O", "48f", 0.4139, 0.125, 0.125]], "relaxed_in": "r²SCAN", "starting_structure": "a calculated one from the Materials Project"}, "values": {"lines_allowed_by_symmetry": 6, "strongest_line_cm-1": null, "strongest_line_percent_of_area": null, "strongest_line_efficiency_1e-9_per_cm_per_sr": null, "total_efficiency_1e-9_per_cm_per_sr": null, "lines": [{"frequency_cm-1": 311, "symmetry": "T2g", "area_percent_of_strongest": null, "kinetic_energy_and_motion": "O 100%"}, {"frequency_cm-1": 335, "symmetry": "Eg", "area_percent_of_strongest": null, "kinetic_energy_and_motion": "O 100%"}, {"frequency_cm-1": 407, "symmetry": "T2g", "area_percent_of_strongest": null, "kinetic_energy_and_motion": "O 100%"}, {"frequency_cm-1": 503, "symmetry": "A1g", "area_percent_of_strongest": null, "kinetic_energy_and_motion": "O 100%"}, {"frequency_cm-1": 526, "symmetry": "T2g", "area_percent_of_strongest": null, "kinetic_energy_and_motion": "O 100%"}, {"frequency_cm-1": 790, "symmetry": "T2g", "area_percent_of_strongest": null, "kinetic_energy_and_motion": "O 100%; stretches Hf–O"}], "optical_modes_by_where_symmetry_allows_them": {"Raman": "A1g + Eg + 4T2g", "infrared": "7T1u", "neither Raman nor infrared": "3A2u + 3Eu + 2T1g + 4T2u"}, "mean_electronic_permittivity_in_PBEsol": null}, "ground_state": {"method": "r²SCAN", "program": "dft", "energy_above_hull_meV_per_atom": 0, "magnetic_order": "antiferromagnetic"}, "notes_on_the_results": {"notes": ["By the unsettled areas, the line of largest area, at 311 cm⁻¹ and of symmetry T2g, has an efficiency of 282 × 10⁻⁹ per cm and steradian, and 56% of the area of all the lines. Together, they have 499 × 10⁻⁹ per cm and steradian.", "For the three strongest lines by the unsettled areas, the sites with at least 15% of the kinetic energy are: O2 (98%) in the T2g line at 311 cm⁻¹; O2 (60%) and O1 (40%) in the T2g line at 407 cm⁻¹; O1 (58%) and O2 (42%) in the T2g line at 526 cm⁻¹. An element's sites are numbered in the structure's order.", "With a least direct gap of only 2.87 eV in PBEsol, the Raman strengths are rough, and in our test a gap of 1.2 eV gave ZnO the wrong strongest line. They grow fast as a gap narrows, so any error in the gap shows in them, and a laser of 2.33 eV that is near the real gap, or above it, gives other strengths, by resonance.", "A separate calculation of its harmonic spectrum, by frozen waves, found no imaginary mode at its own wavevectors."]}, "run_times": {"this_property": ["r²SCAN finite-difference Γ-point phonons with their ground state (22 atoms, 3×3×3 k-mesh, spin-polarised): 8.0 min on 16 vCPUs (AMD EPYC).", "PBEsol single point, 3 runs (22 atoms, spin-polarised): from 12 s (3×3×3 k-mesh) to 40 s (5×5×5 k-mesh) on 4 vCPUs (AMD EPYC), summing to 67 s.", "PBEsol DFPT Raman tensors and χ⁽²⁾ with their ground state (22 atoms, 3×3×3 k-mesh, 4×4×4 k-mesh for the field's response in a reduced basis, spin-polarised): 35 min on 16 vCPUs (AMD EPYC).", "PBEsol single point with band energies, 2 runs (22 atoms, 5×5×5 k-mesh, spin-polarised): 14 s (bands at 8 k-points) and 22 s (bands at 52 k-points) on 16 vCPUs (AMD EPYC).", "Together these used 12 vCPU-hours."]}}